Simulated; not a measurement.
{"formula": "PbGd2I2", "space_group": "P-3m1", "property": "Bader charges", "method": {"name": "r²SCAN+rVV10, with Bader's analysis of the density", "program": "our DFT code", "known_error": "In our tests on over 100 crystals, our DFT code's and VASP's mean charges of an element differed by 0.01 e in the median, and by about 0.3 e at most, in perchlorates, where our DFT code's match a calculation with all the electrons."}, "notes": ["A Bader charge is not an oxidation state: in a salt it's usually smaller, and in an alloy it also counts how the atoms share the space.", "Our own script averages the atoms' charges, and gives any maximum of the density on a bond between two like atoms of a non-metal or metalloid to those atoms.", "The values leave out spin–orbit coupling.", "The remaining notes are on the crystal's structure and ground state.", "Without spin–orbit coupling, the gap in r²SCAN+rVV10 of a compound of Pb, Bi or Po can be far wider than the real one, as it is in PbTe and Bi₂Te₃.", "With spin–orbit coupling a gap in r²SCAN+rVV10 is usually too narrow, so it needn't be nearer the real one than the gap without.", "r²SCAN+rVV10 can choose the wrong magnetic order, or give one to a crystal that really has none."], "structure": {"cell": {"a": 4.425, "c": 10.723}, "sites": [["Pb", "1a", 0, 0, 0], ["Gd", "2d", "1/3", "2/3", 0.1612], ["I", "2d", "1/3", "2/3", 0.6595]], "relaxed_in": "r²SCAN+rVV10", "starting_structure": "a calculated one from the Alexandria database"}, "values": {"mean_charges_e": {"Pb": -1.85, "Gd": 1.63, "I": -0.71}, "mean_basin_volumes_Å3": {"Pb": 42.8, "Gd": 19.8, "I": 49.2}}, "ground_state": {"method": "r²SCAN+rVV10", "program": "our DFT code", "energy_above_hull_meV_per_atom": 0, "magnetic_order": "antiferromagnetic"}, "run_times": {"this_property": ["Our DFT code, r²SCAN+rVV10 single point with Bader charges (5 atoms, 243 k-points, spin-polarised): 74 s on 4 vCPUs (AMD EPYC)."]}}